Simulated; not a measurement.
{"formula": "LiZnAsO4·H2O", "space_group": "Pna2_1", "property": "phonon spectrum", "method": {"name": "harmonic phonons by finite displacements in r²SCAN", "program": "The DFT code for the forces and phonopy 4.13 for the interpolation, with our own scripts for the force constants and sums", "known_error": "In our tests of r²SCAN on insulators without moments, the highest optical frequency at Γ, without any longitudinal shift, was typically 1.3% from the measured one (91 crystals) and the entropy at 298 K 1.2% (62), with nine in ten within about 6 and 4%, but one soft polar mode was 30% too low."}, "notes": ["The force constants are from frozen waves at 8 distinct wavevectors, on a superlattice that is at least 10 Å across.", "The LO–TO splitting is from Born charges and ε∞ found by perturbation theory with r²SCAN.", "The optical frequencies at Γ are without the shift of the longitudinal modes.", "The sums over the modes are given whether or not the crystal survives to each temperature, and leave out anharmonicity and thermal expansion.", "An instability between the calculated wavevectors could be missed, as could a weak one to a uniform strain.", "The Debye temperature is that of a Debye spectrum with the same mean frequency, and can lie far from the usual one, which rests on the sound waves.", "The dispersion's lines are in the reciprocal axes of the conventional cell, and run from Γ up to the wave that doubles the primitive cell. A point with * is interpolated, which is least sure for the lowest branches, and can make a real mode imaginary. At ζ = 0 the longitudinal modes have their shift for that direction. Only the lowest and the highest modes are listed, and … stands for the rest.", "Wavevectors q are in the reciprocal axes of the conventional cell.", "The remaining notes are on the crystal's structure and ground state.", "The gap in r²SCAN is typically 20 to 30% too narrow, by our tests."], "structure": {"cell": {"a": 11.032, "b": 8.221, "c": 5.098}, "sites": [["Li", "4a", 0.1827, 0.1737, 0], ["Zn", "4a", 0.1222, 0.3685, 0.499], ["H", "4a", 0.0167, 0.9609, 0.3431], ["H", "4a", 0.035, 0.8312, 0.5677], ["As", "4a", 0.1674, 0.5828, 0.9945], ["O", "4a", 0.0182, 0.0838, 1.0028], ["O", "4a", 0.0418, 0.6842, 0.9034], ["O", "4a", 0.1639, 0.3923, 0.867], ["O", "4a", 0.183, 0.5665, 0.3239], ["O", "4a", 0.2115, 0.1803, 0.3694]], "relaxed_in": "r²SCAN", "starting_structure": "a measured one from the Crystallography Open Database"}, "values": {"has_imaginary_modes": false, "highest_frequency_cm-1": 3704, "optical_frequencies_at_gamma_cm-1": [43, 48, 61, 69, 72, 81, 82, 87, 93, 94, 105, 107, 111, 114, 117, 118, 118, 122, 140, 142, 147, 151, 166, 167, 170, 172, 173, 175, 188, 189, 197, 205, 208, 212, 224, 232, 233, 236, 237, 239, 243, 286, 290, 299, 304, 318, 320, 325, 326, 330, 337, 387, 390, 401, 405, 414, 417, 418, 425, 439, 439, 441, 448, 448, 454, 458, 470, 475, 477, 479, 498, 507, 511, 512, 512, 517, 525, 527, 536, 548, 563, 579, 582, 606, 608, 706, 714, 730, 736, 802, 804, 806, 808, 815, 817, 828, 831, 834, 851, 857, 857, 866, 902, 908, 914, 1583, 1586, 1602, 1603, 3556, 3556, 3622, 3623, 3688, 3689, 3696, 3698], "highest_longitudinal_frequency_at_gamma_cm-1": 3704, "frequencies_at_zone_boundary_cm-1": {"q = (1/2, 0, 0)": [32, 32, 33, 33, 61, 61, 67, 67, 85, 85, 90, 90, 99, 99, 104, 104, 113, 113, 119, 119, 130, 130, 146, 146, 156, 156, 169, 169, 173, 173, 179, 179, 197, 197, 206, 206, 221, 221, 231, 231, 241, 241, 245, 245, 288, 288, 303, 303, 322, 322, 325, 325, 336, 336, 390, 390, 403, 403, 411, 411, 425, 425, 438, 438, 445, 445, 457, 457, 464, 464, 481, 481, 491, 491, 509, 509, 514, 514, 522, 522, 535, 535, 554, 554, 588, 588, 607, 607, 710, 710, 733, 733, 803, 803, 808, 808, 816, 816, 830, 830, 854, 854, 862, 862, 907, 907, 909, 909, 1587, 1587, 1602, 1602, 3556, 3556, 3624, 3624, 3689, 3689, 3697, 3697], "q = (1/2, 1/2, 0)": [42, 42, 54, 54, 59, 59, 62, 62, 77, 77, 88, 88, 96, 96, 103, 103, 115, 115, 116, 116, 131, 131, 142, 142, 150, 150, 164, 164, 181, 181, 194, 194, 195, 195, 202, 202, 223, 223, 224, 224, 238, 238, 242, 242, 288, 288, 304, 304, 319, 319, 325, 325, 342, 342, 386, 386, 400, 400, 414, 414, 428, 428, 444, 444, 451, 451, 456, 456, 457, 457, 477, 477, 490, 490, 509, 509, 513, 513, 528, 528, 535, 535, 550, 550, 581, 581, 629, 629, 709, 709, 733, 733, 804, 804, 806, 806, 824, 824, 828, 828, 856, 856, 859, 859, 898, 898, 911, 911, 1585, 1585, 1602, 1602, 3556, 3556, 3622, 3622, 3693, 3693, 3698, 3698], "q = (0, 1/2, 0)": [44, 44, 48, 48, 59, 59, 70, 70, 74, 74, 82, 82, 95, 95, 104, 104, 118, 118, 124, 124, 130, 130, 134, 134, 156, 156, 164, 164, 179, 179, 188, 188, 199, 199, 205, 205, 223, 223, 226, 226, 240, 240, 242, 242, 290, 290, 300, 300, 318, 318, 325, 325, 341, 341, 387, 387, 399, 399, 416, 416, 427, 427, 444, 444, 450, 450, 452, 452, 465, 465, 470, 470, 492, 492, 507, 507, 513, 513, 530, 530, 534, 534, 551, 551, 582, 582, 630, 630, 711, 711, 733, 733, 804, 804, 806, 806, 822, 822, 834, 834, 851, 851, 863, 863, 896, 896, 910, 910, 1584, 1584, 1602, 1602, 3556, 3556, 3622, 3622, 3693, 3693, 3699, 3699], "q = (0, 0, 1/2)": [58, 58, 65, 65, 77, 77, 78, 78, 88, 88, 93, 93, 96, 96, 99, 99, 106, 106, 124, 124, 130, 130, 138, 138, 145, 145, 146, 146, 172, 172, 174, 174, 177, 177, 190, 190, 220, 220, 226, 226, 239, 239, 243, 243, 283, 283, 288, 288, 311, 311, 325, 325, 382, 382, 396, 396, 409, 409, 417, 417, 428, 428, 428, 428, 450, 450, 459, 459, 465, 465, 467, 467, 493, 493, 502, 502, 529, 529, 531, 531, 551, 551, 552, 552, 632, 632, 643, 643, 686, 686, 687, 687, 821, 821, 826, 826, 827, 827, 831, 831, 851, 851, 857, 857, 882, 882, 895, 895, 1599, 1599, 1600, 1600, 3595, 3595, 3596, 3596, 3694, 3694, 3696, 3696], "q = (0, 1/2, 1/2)": [60, 60, 65, 65, 74, 74, 84, 84, 88, 88, 92, 92, 99, 99, 103, 103, 107, 107, 115, 115, 119, 119, 137, 137, 142, 142, 155, 155, 162, 162, 177, 177, 190, 190, 194, 194, 214, 214, 225, 225, 239, 239, 246, 246, 283, 283, 289, 289, 316, 316, 325, 325, 382, 382, 394, 394, 401, 401, 420, 420, 422, 422, 435, 435, 447, 447, 455, 455, 461, 461, 471, 471, 488, 488, 506, 506, 527, 527, 535, 535, 547, 547, 551, 551, 632, 632, 645, 645, 683, 683, 692, 692, 820, 820, 822, 822, 829, 829, 833, 833, 851, 851, 857, 857, 882, 882, 894, 894, 1598, 1598, 1601, 1601, 3595, 3595, 3596, 3596, 3694, 3694, 3695, 3695], "q = (1/2, 0, 1/2)": [66, 66, 66, 66, 77, 77, 77, 77, 88, 88, 88, 88, 101, 101, 101, 101, 114, 114, 114, 114, 133, 133, 133, 133, 147, 147, 147, 147, 171, 171, 171, 171, 183, 183, 183, 183, 224, 224, 224, 224, 242, 242, 242, 242, 284, 284, 284, 284, 319, 319, 319, 319, 390, 390, 390, 390, 414, 414, 414, 414, 425, 425, 425, 425, 456, 456, 456, 456, 466, 466, 466, 466, 497, 497, 497, 497, 530, 530, 530, 530, 551, 551, 551, 551, 636, 636, 636, 636, 686, 686, 686, 686, 823, 823, 823, 823, 828, 828, 828, 828, 856, 856, 856, 856, 888, 888, 888, 888, 1600, 1600, 1600, 1600, 3596, 3596, 3596, 3596, 3695, 3695, 3695, 3695], "q = (1/2, 1/2, 1/2)": [66, 66, 68, 68, 77, 77, 81, 81, 85, 85, 88, 88, 99, 99, 104, 104, 107, 107, 115, 115, 123, 123, 133, 133, 141, 141, 152, 152, 169, 169, 177, 177, 188, 188, 190, 190, 214, 214, 226, 226, 242, 242, 243, 243, 282, 282, 289, 289, 317, 317, 324, 324, 385, 385, 390, 390, 409, 409, 418, 418, 423, 423, 429, 429, 445, 445, 456, 456, 467, 467, 469, 469, 490, 490, 500, 500, 531, 531, 535, 535, 549, 549, 549, 549, 637, 637, 638, 638, 684, 684, 691, 691, 820, 820, 822, 822, 829, 829, 832, 832, 854, 854, 857, 857, 886, 886, 890, 890, 1598, 1598, 1601, 1601, 3596, 3596, 3596, 3596, 3694, 3694, 3695, 3695]}, "dispersion_cm-1": {"(ζ, 0, 0)": {"ζ = 0": [0, 0, 0, 43, 48, 61, 69, 72, 81, 82, 88, 93, 93, 105, 107, 111, 114, "…", 3624, 3688, 3690, 3696, 3698], "ζ = 1/4*": [17, 18, 31, 44, 47, 62, 68, 70, 78, 84, 89, 96, 97, 101, 108, "…", 3624, 3688, 3689, 3697, 3698], "ζ = 1/2": [32, 32, 33, 33, 61, 61, 67, 67, 85, 85, 90, 90, 99, 99, 104, 104, 113, 113, 119, 119, 130, 130, 146, 146, 155, 155, 169, 169, 173, 173, "…", 1603, 1603, 3556, 3556, 3624, 3624, 3689, 3689, 3697, 3697]}, "(0, ζ, 0)": {"ζ = 0": [0, 0, 0, 43, 48, 61, 69, 73, 81, 82, 87, 93, 93, 106, 107, 111, 114, "…", 3623, 3689, 3696, 3698, 3698], "ζ = 1/4*": [25, 27, 38, 53, 59, 59, 66, 67, 70, 83, 83, 85, 97, 102, 106, 111, "…", 3623, 3691, 3695, 3698, 3698], "ζ = 1/2": [44, 44, 48, 48, 59, 59, 70, 70, 74, 74, 82, 82, 95, 95, 104, 104, 118, 118, 124, 124, 130, 130, 134, 134, 156, 156, 164, 164, 179, 179, "…", 1602, 1602, 3556, 3556, 3622, 3622, 3693, 3693, 3699, 3699]}, "(0, 0, ζ)": {"ζ = 0": [0, 0, 0, 43, 48, 61, 72, 74, 82, 84, 87, 93, 93, 105, 107, 112, 114, "…", 3623, 3688, 3689, 3698, 3704], "ζ = 1/4*": [36, 43, 48, 61, 67, 70, 77, 78, 80, 85, 89, 95, 99, 100, 102, "…", 3616, 3690, 3690, 3698, 3702], "ζ = 1/2": [58, 58, 65, 65, 77, 77, 78, 78, 88, 88, 93, 93, 96, 96, 99, 99, 106, 106, 124, 124, 130, 130, 138, 138, 145, 145, 145, 145, 172, 172, "…", 1600, 1600, 3595, 3595, 3596, 3596, 3694, 3694, 3696, 3696]}}, "density_of_states": {"bin_width_cm-1": 200, "percent_of_modes": [29, 18, 24, 6, 13, 0, 0, 2, 2, 0, 0, 0, 0, 0, 0, 0, 0, 2, 5]}, "mean_frequency_cm-1": 649, "mean_frequency_by_element_cm-1": {"Li": 429, "Zn": 185, "H": 1669, "As": 330, "O": 441}, "debye_temperature_of_the_mean_frequency_K": 1245, "widest_gap_cm-1": 1952, "branch_groups": [{"branches": 44, "range_cm-1": [0, 251], "kinetic_energy_percent": {"O": 55, "Zn": 23, "As": 15}}, {"branches": 44, "range_cm-1": [281, 662], "kinetic_energy_percent": {"O": 48, "Li": 24, "H": 16}}, {"branches": 4, "range_cm-1": [683, 737], "kinetic_energy_percent": {"H": 90}}, {"branches": 8, "range_cm-1": [802, 834], "kinetic_energy_percent": {"O": 83, "As": 17}}, {"branches": 4, "range_cm-1": [848, 866], "kinetic_energy_percent": {"O": 93}}, {"branches": 4, "range_cm-1": [880, 914], "kinetic_energy_percent": {"O": 81, "As": 16}}, {"branches": 4, "range_cm-1": [1583, 1604], "kinetic_energy_percent": {"H": 93}}, {"branches": 4, "range_cm-1": [3556, 3624], "kinetic_energy_percent": {"H": 96}}, {"branches": 4, "range_cm-1": [3688, 3704], "kinetic_energy_percent": {"H": 93}}], "zero_point_energy_meV_per_atom": 120.7, "vibrational_free_energy_meV_per_atom": {"50 K": 120, "100 K": 119, "200 K": 109, "298 K": 94, "600 K": 14, "1000 K": -140}, "vibrational_entropy_J_per_K_mol_atoms": {"50 K": 1.8, "100 K": 5.5, "200 K": 12.4, "298 K": 18.2, "600 K": 31.3, "1000 K": 42.4}, "isochoric_heat_capacity_J_per_K_mol_atoms": {"50 K": 3.4, "100 K": 7.3, "200 K": 12.9, "298 K": 16.3, "600 K": 20.7, "1000 K": 22.4}, "isochoric_specific_heat_at_298_K_J_per_g_K": 0.713, "mean_on_site_force_constant_N_per_m": {"Li": 81, "Zn": 191, "H": 281, "As": 812, "O": 337}, "rms_displacement_along_one_axis_at_298_K_Å": {"Li": 0.127, "Zn": 0.107, "H": 0.284, "As": 0.093, "O": 0.141}, "rms_displacement_along_one_axis_at_0_K_Å": {"Li": 0.083, "Zn": 0.046, "H": 0.17, "As": 0.038, "O": 0.07}, "rms_displacement_by_axis_at_298_K_Å": {"Li": {"a": 0.136, "b": 0.127, "c": 0.117}, "Zn": {"a": 0.11, "b": 0.107, "c": 0.103}, "H": {"a": 0.233, "b": 0.247, "c": 0.356}, "As": {"a": 0.094, "b": 0.094, "c": 0.09}, "O": {"a": 0.14, "b": 0.136, "c": 0.148}}}, "ground_state": {"method": "r²SCAN", "program": "dft", "energy_above_hull_meV_per_atom": 15, "magnetic_order": "none"}, "notes_on_the_results": {"notes": ["The zone's boundary is listed only where a wave doubles the cell. The softest mode there has 34% of its kinetic energy on O, 32% on As and 30% on Zn."]}, "run_times": {"this_property": ["r²SCAN single point (40 atoms, 32 k-points): 56 s on 4 vCPUs (Intel Xeon).", "r²SCAN single point, 271 runs: from 6 s (40 atoms, 32 k-points) to 65 s (80 atoms, 16 k-points) on 16 vCPUs, summing to 1.9 h.", "r²SCAN DFPT permittivity and Born charges with their ground state (40 atoms, 24 k-points, further k-points of its own for the field's response): 41 s on 16 vCPUs (Intel Xeon).", "phonopy, phonon spectrum and thermal properties from given force constants (40 atoms): 8 s on 4 vCPUs (AMD EPYC).", "phonopy, phonon density of states from given force constants (40 atoms): 3 s on 4 vCPUs (AMD EPYC).", "phonopy, phonon dispersion from given force constants (40 atoms): 2 s on 4 vCPUs (AMD EPYC).", "Together these used 31 vCPU-hours."]}}